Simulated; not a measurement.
{"formula": "C3H5N7O7", "space_group": "Pc", "property": "relaxed structure and formation energy", "method": {"name": "r²SCAN+rVV10", "program": "dft", "known_error": "On molecular and organic crystals with hydrogen in our tests, none with a Hubbard U, it put 14 formation energies 0.1 eV per atom below their measured enthalpies, and made volumes 5% too small, on average. Its competing phases and elements may have used any of our builds. Put on one zero, their energies agreed within 0.13 meV per atom in nine of ten, but about one magnetic run in fifty ended in another state."}, "notes": ["The hull is built from a list of measured and predicted phases of these elements, in the same method. Most of those were relaxed by a learned potential and then loosely by DFT, which in a few left the potential's cell as it was.", "The formation energy leaves out zero-point energy, which matters with so much hydrogen, and in our tests those of compounds rich in N–H bonds lay 0.06 to 0.19 eV per atom below their measured enthalpies.", "The cohesive energy is relative to free atoms, and not to free molecules.", "An organic compound can lie far above the hull and still keep, since its bonds change only over high barriers.", "The groups are judged by their atoms' distances, and leave out bonds to metals.", "A label such as C1 counts that element's sites, in the structure's order.", "The formation energy is relative to graphite, H₂ molecules, O₂ molecules and N₂ molecules.", "Our list of phases has no other structure of this formula, so none was compared.", "In a crystal of molecules, the gap in r²SCAN+rVV10 was typically 35 to 45% narrower than by G₀W₀ in our tests."], "structure": {"cell": {"a": 4.901, "b": 9.988, "c": 9.595, "beta": 116.02}, "sites": [["C", "2a", 0, 0.0049, 0], ["C", "2a", 0.118, 0.1319, 0.031], ["C", "2a", 0.2644, 0.212, 0.5745], ["H", "2a", 0.5634, 0.5025, 0.1853], ["H", "2a", 0.5871, 0.426, 0.3491], ["H", "2a", 0.6506, 0.2716, 0.1969], ["H", "2a", 0.7737, 0.0347, 0.4394], ["H", "2a", 0.8867, 0.4911, 0.8522], ["O", "2a", 0.0101, 0.2047, 0.7188], ["O", "2a", 0.1243, 0.3576, 0.0109], ["O", "2a", 0.1366, 0.4012, 0.6684], ["O", "2a", 0.4323, 0.3983, 0.4959], ["O", "2a", 0.4609, 0.2034, 0.4031], ["O", "2a", 0.6893, 0.2549, 0.9107], ["O", "2a", 0.8221, 0.3355, 0.2463], ["N", "2a", 0.1333, 0.2777, 0.6585], ["N", "2a", 0.2477, 0.0728, 0.5686], ["N", "2a", 0.3902, 0.274, 0.4894], ["N", "2a", 0.4227, 0.1265, 0.1138], ["N", "2a", 0.5061, 0.0034, 0.1399], ["N", "2a", 0.7032, 0.4502, 0.2841], ["N", "2a", 0.9663, 0.2562, 0.9817]], "relaxed_in": "r²SCAN+rVV10", "before_relaxation": {"source": "a measured one from the Crystallography Open Database", "space_group": "Pc", "cell": {"a": 4.882, "b": 10.031, "c": 9.839, "beta": 114.41}, "sites": [["C", "2a", 0, 0.0028, 0], ["C", "2a", 0.1118, 0.1277, 0.0341], ["C", "2a", 0.2623, 0.2145, 0.579], ["H", "2a", 0.5724, 0.4896, 0.2007], ["H", "2a", 0.6036, 0.4279, 0.3437], ["H", "2a", 0.6742, 0.2784, 0.2075], ["H", "2a", 0.7993, 0.0237, 0.4398], ["H", "2a", 0.8568, 0.4946, 0.8367], ["O", "2a", 0.0117, 0.2055, 0.725], ["O", "2a", 0.1116, 0.3544, 0.0145], ["O", "2a", 0.1437, 0.4017, 0.679], ["O", "2a", 0.4268, 0.4016, 0.5022], ["O", "2a", 0.4668, 0.2072, 0.4134], ["O", "2a", 0.6853, 0.2488, 0.9156], ["O", "2a", 0.8154, 0.3326, 0.249], ["N", "2a", 0.1359, 0.2784, 0.6658], ["N", "2a", 0.2419, 0.0747, 0.572], ["N", "2a", 0.3895, 0.2768, 0.4969], ["N", "2a", 0.4102, 0.1249, 0.1233], ["N", "2a", 0.4937, 0.0006, 0.1503], ["N", "2a", 0.7021, 0.4491, 0.2858], ["N", "2a", 0.9595, 0.2518, 0.9857]]}}, "values": {"formation_energy_eV_per_atom": -0.128, "energy_above_hull_meV_per_atom": 700, "cohesive_energy_eV_per_atom": 4.14, "band_gap_eV": 2.66, "gap_is_direct": false, "least_direct_gap_eV": 2.68, "density_g_per_cm3": 1.98, "volume_Å3_per_atom": 9.59, "magnetic_order": "none", "covalent_groups_of_non_metals_per_formula_unit": {"C3HN6O6": 1, "H4NO": 1}, "dimensions_of_bonding": 0, "is_polar": true, "nearest_neighbours_Å": {"H–O": 0.99, "H–N": 1.03, "C–H": 1.08, "O–N": 1.22, "N–N": 1.28, "C–N": 1.34}, "neighbours": {"C1": "1 H at 1.08 Å, 1 N at 1.34 Å and 1 C at 1.37 Å (N–C–C 103°)", "C2": "2 N at 1.35 and 1.42 Å and 1 C at 1.37 Å", "C3": "3 N (1 at 1.37, 1 at 1.39 and 1 at 1.40 Å)", "H1, H2 and H5": "1 N at 1.03 to 1.04 Å, facing 1 O at 1.89 to 1.97 Å (N–H···O 158 to 170°)", "H3": "1 O at 0.99 Å, facing 1 N at 1.79 Å (O–H···N 165°)", "H4": "1 C at 1.08 Å", "O1, O2, O3, O4, O5 and O6": "1 N at 1.22 to 1.25 Å", "O7": "1 H at 0.99 Å and 1 N at 1.40 Å", "N1, N3 and N7": "2 O at 1.22 to 1.25 Å and 1 C at 1.37 to 1.42 Å", "N2": "2 C at 1.34 and 1.39 Å and 1 N at 1.37 Å", "N4": "1 N at 1.28 Å and 1 C at 1.35 Å (N–N–C 109°)", "N5": "2 N at 1.28 and 1.37 Å (107° apart)", "N6": "3 H (2 at 1.03 and 1 at 1.04 Å) and 1 O at 1.40 Å"}, "lowest_mixture_of_other_formulas": [{"formula": "NH4HCO3", "space_group": "Pccn", "share_of_atoms": 0.455, "formation_energy_eV_per_atom": -0.965, "structure_is_from": "the Materials Project"}, {"formula": "N2", "space_group": "P4_2/mnm", "share_of_atoms": 0.273, "formation_energy_eV_per_atom": -0.047, "structure_is_from": "the Materials Project"}, {"formula": "CO2", "space_group": "Pa-3", "share_of_atoms": 0.273, "formation_energy_eV_per_atom": -1.384, "structure_is_from": "the Materials Project"}], "energy_above_that_mixture_meV_per_atom": 700}, "measured": ["Measured at 170 K: a = 4.882 Å, b = 10.031 Å, c = 9.839 Å and β = 114.41° (Zhang et al., Physical chemistry chemical physics : PCCP, 2023; COD 7246999). The relaxed volume is 3.8% smaller. In the measured cell, the relaxed fractional coordinates put every atom but H within 0.09 Å of its measured place, and every H within 0.21 Å. A measured place of H is often rough, above all where it was found with X-rays, which hardly see H and put it too near the atom that it is bonded to.", "Measured: volume 9.97 Å³/atom (170 K, diffraction)."], "notes_on_the_results": {"notes": ["DFT reaches this structure both by itself and after a learned potential has taken the relaxation's first steps. No distortion of lower symmetry was looked for, except any that an order of spins or orbitals brings, so the crystal may be unstable against one.", "The strongest bonds, judged by their lengths, form separate C₃HO₆N₆ and NH₃OH groups, and the shortest contact between those is H–N at 1.79 Å. Between atoms other than H it is O–N at 2.67 Å.", "The relaxed crystal is itself among the listed phases, and the Materials Project or the COD lists a sample in its space group.", "No moments survive from a start with parallel spins.", "The band gap is indirect, from a point near k = (0.28, 0.5, −0.2) to the zone-boundary point k = (0.5, 0, 0). The least direct gap lies at a point near k = (0.31, 0.5, −0.29). Here k is in the reciprocal axes of the conventional cell."]}, "run_times": {"relaxation_and_ground_state": ["The learned potential PET-MAD, first guess at the structure, which DFT may not use (44 atoms): 27 s on 4 vCPUs (AMD EPYC).", "r²SCAN+rVV10 single point, 2 runs (44 atoms, 24 k-points, spin-polarised): 14 to 16 s each on 16 vCPUs (AMD EPYC).", "r²SCAN+rVV10 relaxation, 3 runs (44 atoms): from 23 s (96 k-points, 2 steps) to 35 s (24 k-points, 14 steps) on 16 vCPUs (AMD EPYC), summing to 84 s.", "r²SCAN+rVV10 single point with band energies, 3 runs (44 atoms, 24 k-points): from 10 s (bands at 10 k-points) to 24 s (bands at 68 k-points) on 16 vCPUs (AMD EPYC), summing to 45 s.", "Together these used 44 vCPU-minutes."]}}